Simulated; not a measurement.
{"formula": "SrIr2PdGa4", "space_group": "R-3m", "property": "Mössbauer parameters", "of": {"nucleus": "193Ir"}, "method": {"name": "r²SCAN", "program": "dft", "known_error": "These runs use's own PAW data, which differ from the ground state's."}, "notes": ["Spin–orbit coupling is left out, which can move the gradients at and beside Ir. In our tests it moved some heavy elements' by next to nothing, and Bi's in Bi₂Se₃ by over half."], "values": {"sites": {"Ir": {"isomer_shift_mm_per_s": 0.03, "quadrupole_splitting_mm_per_s": 0.27, "Vzz_1e21_V_per_m2": 1.76, "asymmetry": 0, "Vzz_axis": "along c (towards a neighbouring Ga)"}}}, "structure": {"cell": {"a": 4.253, "c": 27.714}, "sites": [["Sr", "3a", 0, 0, 0], ["Ir", "6c", 0, 0, 0.2281], ["Pd", "3b", 0, 0, 0.5], ["Ga", "6c", 0, 0, 0.1319], ["Ga", "6c", 0, 0, 0.4066]], "relaxed_in": "r²SCAN", "starting_structure": "a calculated one from the Alexandria database"}, "ground_state": {"method": "r²SCAN", "program": "dft", "energy_above_hull_meV_per_atom": 95, "magnetic_order": "none"}, "notes_on_the_results": {"notes": ["The parameters are for atoms at rest. Velocities are for the γ ray of 73 keV. The splitting has the sign of eQVzz, for the ground level's tabulated quadrupole moment Q of +751 mb (Stone, IAEA, INDC(NDS)-0833, 2021).", "At Ir, a coarser mesh of k-points changes the quadrupole splitting by 0.02 mm/s.", "By Löwdin's projections in the DFT code, Ir's d orbitals hold 8.15 electrons, and dxy + dx²−y² − (dxz + dyz)/2 − dz² is −0.05, with z along the axis of Vzz. These counts move charge from anions to cations, so they compare only between sites with like neighbours, and to about 0.03 electron. A positive imbalance makes Vzz more positive, but uneven p orbitals, which aren't counted, often outweigh it.", "The isomer shift is against Ir metal, from the density at the nucleus by a straight line that is fitted to the measured shifts of 7 sites. So few sites make the known error itself unsure, and five of them are complex ions, which we calculated in salts of our own choice."]}, "run_times": {"this_property": ["r²SCAN single point with electric field gradients (8 atoms, 3,267 k-points): 79 s on 4 vCPUs (Intel Xeon).", "r²SCAN single point with electric field gradients on a coarser k-mesh as a check (8 atoms, 1,350 k-points): 36 s on 4 vCPUs (Intel Xeon).", "r²SCAN single point (8 atoms, 722 k-points): 25 s on 4 vCPUs (AMD EPYC).", "Together these used 9.3 vCPU-minutes."]}}